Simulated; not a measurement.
{"formula": "CaCu2V2O8", "space_group": "P2_1/c", "property": "altermagnetism and spin splitting", "method": {"name": "r²SCAN+U (U = 3 eV on Cu and 1 eV on V)", "program": "dft", "known_error": "Its classing of a given order agreed with a second analysis for all 137 antiferromagnets in our tests, so it is as sure as the calculated order and structure."}, "notes": ["These values belong to the calculated collinear order, which may well not be the real one, and another order would have others.", "The remaining notes are on the crystal's structure and ground state.", "In our tests on ten oxides and oxychlorides of divalent Cu, the gap in r²SCAN with a U missed measured ones by 0.4 eV on average, and was from 1.0 too narrow to 0.4 too wide.", "r²SCAN+U can choose the wrong magnetic order, or give one to a crystal that really has none."], "caution": "Some of these results are doubtful; see the notes after them.", "structure": {"cell": {"a": 6.526, "b": 8.666, "c": 12.054, "beta": 96.53}, "sites": [["Ca", "4e", 0.159, 0.1724, 0.4813], ["Cu", "4e", 0.246, 0.6813, 0.8499], ["Cu", "4e", 0.4026, 0.0541, 0.8624], ["V", "4e", 0.0814, 0.0361, 0.1686], ["V", "4e", 0.3899, 0.5951, 0.1384], ["O", "4e", 0.0125, 0.2232, 0.1315], ["O", "4e", 0.113, 0.0911, 0.8818], ["O", "4e", 0.1237, 0.0212, 0.3109], ["O", "4e", 0.1799, 0.5931, 0.0439], ["O", "4e", 0.3048, 0.506, 0.6161], ["O", "4e", 0.3362, 0.6305, 0.2761], ["O", "4e", 0.452, 0.2351, 0.403], ["O", "4e", 0.5171, 0.5884, 0.8715]], "relaxed_in": "r²SCAN+U (U = 3 eV on Cu and 1 eV on V)", "starting_structure": "a calculated one from the Materials Project"}, "values": {"is_altermagnet": false, "largest_spin_moment_within_a_sphere_μB": 0.71, "best_other_order_less_best_altermagnet_meV_per_magnetic_atom": -0.1}, "ground_state": {"method": "r²SCAN+U", "program": "dft", "energy_above_hull_meV_per_atom": 17, "magnetic_order": "antiferromagnetic", "kind_of_order_is_decided_in_this_method": false}, "notes_on_the_results": {"notes": ["In the calculated order, spins are parallel out to 3.39 Å, and opposed in all of the Cu2–Cu2 pairs at 3.54 Å and in all of the Cu1–Cu2 pairs at 3.79 Å. An element's sites are numbered as they come in the structure. The real crystal's pattern can be another.", "It isn't an altermagnet, since an inversion takes one spin's atoms to the other's, which makes the two spins' bands the same at every k-point. Of the orders that were searched, the best altermagnet lies within 0.5 meV per Cu of it, which is too close to rank. That compares the best order of each sort on the structure and k-points of the search's rougher runs, and so leaves out what each gains by relaxing.", "The remaining notes are on the crystal's structure and ground state.", "The magnetic order is undecided, since the lowest states are too close to rank with confidence.", "The gap depends on the order: in r²SCAN+U and on the same k-points, another state, with a net moment of 0.5 μB per formula unit, has a gap that is 0.06 eV narrower."]}}